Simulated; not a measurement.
{"formula": "RuP2", "space_group": "Pnnm", "property": "relaxed structure and ground state", "method": {"name": "SCAN", "program": "VASP 6.6.1", "in_general": "The crystal is relaxed with density functional theory in VASP, a plane-wave PAW code, using SCAN, a meta-GGA functional, with spin. DFT starts from a learned potential's guess (PET-MAD or PET-OMat) where that lies near the starting structure, and from the starting structure too where the guess goes far. A few collinear magnetic orders are tried wherever a moment survives, and the relaxation keeps the starting symmetry unless such an order lowers it. All this is at 0 K, for perfectly ordered crystals, without zero-point energy, spin–orbit coupling, a Hubbard U or long-range dispersion forces. VASP gives the energies, forces and stresses, and our own optimiser moves the atoms and the cell, with the stress corrected for the finite cutoff."}, "values": {"volume_Å3_per_atom": 14.42, "density_g_per_cm3": 6.26, "formation_energy_eV_per_atom": -0.689, "band_gap_eV": 0.67, "least_direct_gap_eV": 1.2, "magnetic_order": "none"}, "structure": {"cell": {"a": 5.095, "b": 5.882, "c": 2.886}, "sites": [["Ru", "2a", 0, 0, 0], ["P", "4g", 0.1625, 0.3736, 0]], "relaxed_in": "SCAN", "starting_structure": "a measured one from the Crystallography Open Database", "before_relaxation": {"space_group": "Pnnm", "cell": {"a": 5.117, "b": 5.892, "c": 2.871}, "sites": [["Ru", "2a", 0, 0, 0], ["P", "4g", 0.1617, 0.3727, 0]]}}, "measured": ["Measured at an unlisted temperature: a = 5.117 Å, b = 5.892 Å and c = 2.871 Å (Acta Chemica Scandinavica A 31, 253, 1977; COD 9009913). The relaxed volume is 0.1% smaller. In the measured cell, the relaxed fractional coordinates put every atom within 0.01 Å of its measured place."], "notes_on_the_results": {"notes": ["Relaxed RuP₂: space group Pnnm, 6 atoms in the primitive cell, 14.42 Å³ per atom, 6.26 g/cm³", "Neighbours: Ru has 6 P (2 at 2.35 and 4 at 2.37 Å) and 2 Ru at 2.89 Å [RuP₆ octahedron, angles 75 to 105°]. P has 1 P at 2.23 Å and 3 Ru (1 at 2.35 and 2 at 2.37 Å).", "Formation energy: −0.689 eV per atom, from hcp Ru (space group P6_3/mmc) and black P (space group Cmce; measured enthalpies start from red P or else from white P, which lies higher).", "Magnetism: no moments survive from a start with parallel spins.", "Band gap (SCAN): 0.67 eV, indirect, from a point near k = (0.49, 0.5, 0.14) to a point near k = (0, 0, 0.22). The least direct gap is 1.20 eV, at a point near k = (0, 0.25, 0.24). Here k is in the reciprocal axes of the conventional cell."]}, "run_times": {"this_calculation": ["VASP, SCAN single point, 3 runs (6 atoms): from 31 s (60 k-points, spin-polarised, light settings) to 52 s (256 k-points) on 4 vCPUs (AMD EPYC), summing to 2.1 min.", "The learned potential PET-OMat, finite-difference Hessian to precondition DFT's relaxation (6 atoms): 11 s on 4 vCPUs (AMD EPYC).", "VASP, SCAN relaxation (6 atoms, 108 k-points, 4 steps): 98 s on 4 vCPUs (AMD EPYC).", "VASP, SCAN single point with band energies (6 atoms, 250 k-points, bands at 322 k-points): 3.9 min on 4 vCPUs (AMD EPYC).", "Together these used 32 vCPU-minutes."]}}